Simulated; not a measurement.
{"formula": "Ca2Ir4GeSi3", "space_group": "P-4m2", "property": "Mössbauer parameters", "of": {"nucleus": "193Ir"}, "method": {"name": "r²SCAN", "program": "dft", "known_error": "These runs use's own PAW data, which differ from the ground state's."}, "notes": ["Spin–orbit coupling is left out, which can move the gradients at and beside Ir. In our tests it moved some heavy elements' by next to nothing, and Bi's in Bi₂Se₃ by over half."], "structure": {"cell": {"a": 4.14, "c": 9.917}, "sites": [["Ca", "2g", 0, 0.5, 0.2496], ["Ir", "1a", 0, 0, 0], ["Ir", "1b", 0.5, 0.5, 0], ["Ir", "2g", 0, 0.5, 0.6323], ["Ge", "1c", 0.5, 0.5, 0.5], ["Si", "1d", 0, 0, 0.5], ["Si", "2g", 0, 0.5, 0.8749]], "relaxed_in": "r²SCAN", "starting_structure": "a calculated one from the Alexandria database"}, "values": {"sites": {"Ir1": {"isomer_shift_mm_per_s": 0.08, "quadrupole_splitting_mm_per_s": 2.9, "Vzz_1e21_V_per_m2": 18.8, "asymmetry": 0, "Vzz_axis": "along c"}, "Ir2": {"isomer_shift_mm_per_s": 0.07, "quadrupole_splitting_mm_per_s": 2.91, "Vzz_1e21_V_per_m2": 18.8, "asymmetry": 0, "Vzz_axis": "along c"}, "Ir3": {"isomer_shift_mm_per_s": 1.29, "quadrupole_splitting_mm_per_s": -2.2, "Vzz_1e21_V_per_m2": -14.2, "asymmetry": 0.15, "Vzz_axis": "along c (towards a neighbouring Si)"}}, "mean_isomer_shift_mm_per_s": 0.68}, "ground_state": {"method": "r²SCAN", "program": "dft", "energy_above_hull_meV_per_atom": 53, "magnetic_order": "none"}, "notes_on_the_results": {"notes": ["The parameters are for atoms at rest. Velocities are for the γ ray of 73 keV. The splitting has the sign of eQVzz, for the ground level's tabulated quadrupole moment Q of +751 mb (Stone, IAEA, INDC(NDS)-0833, 2021). A site's number counts its element's sites in the structure's order.", "By Löwdin's projections in the DFT code, Ir1's d orbitals hold 8.14 electrons, and dxy + dx²−y² − (dxz + dyz)/2 − dz² is −0.27, with z along the axis of Vzz; Ir2's d orbitals hold 8.14 electrons, and dxy + dx²−y² − (dxz + dyz)/2 − dz² is −0.27, with z along the axis of Vzz; Ir3's d orbitals hold 8.19 electrons, and dxy + dx²−y² − (dxz + dyz)/2 − dz² is +0.03, with z along the axis of Vzz. These counts move charge from anions to cations, so they compare only between sites with like neighbours, and to about 0.03 electron. A positive imbalance makes Vzz more positive, but uneven p orbitals, which aren't counted, often outweigh it.", "The isomer shift is against Ir metal, from the density at the nucleus by a straight line that is fitted to the measured shifts of 7 sites. So few sites make the known error itself unsure, and five of them are complex ions, which we calculated in salts of our own choice."]}, "run_times": {"this_property": ["r²SCAN single point with electric field gradients (10 atoms, 2,352 k-points): 2.0 min on 4 vCPUs (Intel Xeon).", "r²SCAN single point with electric field gradients on a coarser k-mesh as a check (10 atoms, 1,152 k-points): 1.8 min on 4 vCPUs (Intel Xeon).", "r²SCAN single point (10 atoms, 576 k-points): 49 s on 4 vCPUs (Intel Xeon).", "Together these used 19 vCPU-minutes."]}}